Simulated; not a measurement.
{"step": "Si3H8* → SiH3SiH2SiH2* + H*", "covered_by": "Ni*, 18 in the cell, or 15.6 a nm²", "face": "NiSi₂(111)", "about": "Part of a network of reactions for the thermal atomic layer deposition of NiSi2 on itself. The slab was cut from the crystal at rev-vdW-DF2's lattice (a = 5.437 Å), and is 10.9 Å thick, with its lowest 50% of atoms held and Si outermost. In rev-vdW-DF2 it had the lowest surface energy of 18 endings of 9 low-index faces that aren't polar, each in its smallest cell, at chemical potentials midway between those of the film's equilibria with its two neighbouring solids. In rev-vdW-DF2's tests of this slab with Cl, CO and an adatom, a finer k-mesh than the energies' moved an energy of adsorption by up to 0.02 eV (2.5%), a wider cell (where the site was the same) by 0.009 eV (1.1%), and more held layers by 0.01 eV (1.2%), where the percentages are of those energies' mean size.", "method": "Plane-wave PAW DFT in our DFT code. rev-vdW-DF2 made the structures and vibrations, from starts that learned potentials proposed, and r²SCAN+rVV10, optB88-vdW and RPBE are single points on those structures. optB88-vdW is close kin to rev-vdW-DF2, so their agreement shows little. RPBE has no dispersion, so it binds large fragments too weakly, to the slab and to each other. A star marks what is adsorbed. Energies are electronic, with no zero-point energy unless they say so. PET-MAD ran with D3 dispersion. The slab is Ni36Si72, with its lowest 54 atoms held, in a cell of 1.15 nm² by 30 Å, with a dipole correction. Its k-mesh is 2×2 shifted for structures and 3×3 shifted for energies, which are extrapolated from a Gaussian smearing of 0.2 eV. Each energy had a search for lower electronic states. rev-vdW-DF2's also tested for a magnet, and the other methods have spin only where it found one. But r²SCAN+rVV10, which favours magnets, was tried with spin on this layer in any case. In a bond or a structure the slab's atoms are marked (s) and the layer's (l), and z is from the slab's highest atom under the layer alone. Atoms count as bonded within 1.22 times the sum of their covalent radii plus 0.1 Å, and hollows of different stacking aren't told apart. Wavenumbers are with the slab held still, so by the reduced mass the stretch of a bond to one of its atoms is too low, by up to about half where that atom is much the lighter. The layer is held still too, so the stretch of a heavy atom's bond to one of its light atoms can be several times too low. The layer serves as the surface. Its atoms stay near their places in the lowest arrangement found in which all touch the slab, and none of the slab's moves by over about 1.8 Å. Each energy is taken against that layer alone. Whatever the equation names is added to the whole layer. Whether such a layer would form, or last at a process's temperature, isn't tested here. Each reactant and product is at its lowest found, in a cell of its own with the whole layer.", "the_layer_alone_in_rev-vdW-DF2": {"copies_by_their_bonds": {"Ni to 3 Ni and 4 Si": 9, "Ni to 1 Ni and 3 Si": 9}, "contacts_of_bonding_length_between_copies": {"Ni–Ni": 27}, "it_rebuilds_the_face": "It moves atoms of the slab by up to about 1.4 Å."}, "search": "The learned potential PET-MAD began 18 scans and 40 guesses with the bonds half made, and refined the lowest. DFT tried 3 of its lowest paths, and a lower one may exist. Moves between sites are taken to be faster than the step.", "known_errors": ["Against 15 barriers of small molecules on Ru, Rh, Ir and NiAl, derived from measurements (three are those of functionals that match molecular beams, one of them RPBE), the mean absolute error was 0.41 eV (46% of the mean size) in rev-vdW-DF2, 0.50 (55%) in r²SCAN+rVV10, 0.35 (39%) in optB88-vdW and 0.16 (18%) in RPBE. On average rev-vdW-DF2 put the 7 from the gas 0.56 eV (77%) too low, the 5 splittings on the surface 0.29 eV (31%) too low and the 3 recombinations 0.28 eV (22%) too high. In rev-vdW-DF2, 29 differences between them of over 0.2 eV (0.87 on average) were 58% off, and 86% had the right sign. So rev-vdW-DF2 missed our pass mark (0.2 eV and 25%, with differences under 50% off and 85% right in sign). RPBE met it. Trends between faces are barely tested. No measured case had a halogen, a precursor or a large ligand, or was on Mo or a silicide.", "That check is of clean faces. Among spectators only two values were checked, water's binding among O on Ru and CO's barrier to burning among O on Rh (with 0.44 of a layer, against the measured 0.5), and the mean absolute error was 0.18 eV (20% of the mean size) in rev-vdW-DF2, 0.33 (37%) in r²SCAN+rVV10, 0.18 (21%) in optB88-vdW and 0.27 (30%) in RPBE. These are too few for a pass.", "A lower arrangement may exist. A fragment that is no step's reactant has seldom had such a start.", "Of 161 random states and tops on covered faces, a search twice as long from another seed found one lower by over 0.1 eV for 29 (18%), by 1.12 eV at most, and only a higher one for 25. It found one for 1 of the 2 that had none.", "In 14 random cases with no spin in the narrower cells, VASP's r²SCAN+rVV10 gave the saddles' heights over their two ends within 0.008 eV of this program's on average (1.0% of their mean size), and 0.04 eV at worst."], "outcome": "The top is a saddle that was converged on DFT's forces, with a negative curvature along its mode. DFT relaxations from its two sides gave the structures before and after it. Those could stop at 0.05 eV/Å, so either may be a shelf and no true minimum.", "top_above_the_reactants_eV": {"covered": {"rev-vdW-DF2": 0.25, "r²SCAN+rVV10": 0.27, "optB88-vdW": 0.25, "RPBE": 0.24, "range": "0.03 eV, 12% of their mean size (0.02 eV without RPBE)"}, "clean": {"rev-vdW-DF2": 0.74, "r²SCAN+rVV10": 0.71, "optB88-vdW": 0.82, "RPBE": 0.87}}, "top_above_the_free_molecule_eV": {"covered": {"rev-vdW-DF2": -3.06, "r²SCAN+rVV10": -3.64, "optB88-vdW": -2.61, "RPBE": -1.55, "range": "2.09 eV, 77% of their mean size (1.03 eV without RPBE)", "signs": "agree"}, "clean": {"rev-vdW-DF2": 0.21, "r²SCAN+rVV10": 0.2, "optB88-vdW": 0.19, "RPBE": 1.16}}, "top_above_the_products_eV": {"covered": {"rev-vdW-DF2": 0.78, "r²SCAN+rVV10": 0.95, "optB88-vdW": 0.69, "RPBE": 0.78, "range": "0.26 eV, 32% of their mean size (0.26 eV without RPBE)"}}, "rise_of_the_top_from_the_clean_face_eV": {"rev-vdW-DF2": -3.27, "r²SCAN+rVV10": -3.84, "optB88-vdW": -2.8, "RPBE": -2.71, "range": "1.13 eV, 36% of their mean size (1.04 eV without RPBE)", "signs": "agree"}, "rates": {"about": "By transition-state theory, at kT/h over the highest in free energy of the top and the two sides, with no tunnelling, diffusion or count of equivalent paths. Where two fragments meet, a constant is per site, and is to be multiplied by both coverages. The adsorbate's atoms vibrate harmonically on a rigid slab, with imaginary modes and those under 50 cm⁻¹ raised to that, which understates the entropy of what is loosely bound. They leave out the layer's own vibrations and the entropy of its arrangements.", "°C": [200, 300, 400], "forward": {"rev-vdW-DF2_zero_point_change_to_the_top_eV": -0.06, "rev-vdW-DF2_prefactor_over_the_top_at_300_°C_per_s": "1.3e+13", "log10_rate_constant_per_s": {"rev-vdW-DF2": [11.1, 11.5, 11.8], "r²SCAN+rVV10": [10.8, 11.3, 11.6], "optB88-vdW": [11.0, 11.4, 11.7], "RPBE": [11.2, 11.6, 11.9], "range": [0.4, 0.3, 0.3], "range_without_RPBE": [0.3, 0.2, 0.2]}}, "backward": {"rev-vdW-DF2_zero_point_change_to_the_top_eV": -0.05, "rev-vdW-DF2_prefactor_over_the_top_at_300_°C_per_s": "5.7e+13", "log10_rate_constant_per_s": {"rev-vdW-DF2": [5.8, 7.3, 8.3], "r²SCAN+rVV10": [4.0, 5.8, 7.1], "optB88-vdW": [6.8, 8.1, 9.0], "RPBE": [5.8, 7.3, 8.4], "range": [2.8, 2.3, 1.9], "range_without_RPBE": [2.8, 2.3, 1.9]}}, "from_the_gas": {"about": "Of an ideal gas that is trapped at every collision, and then either leaves or takes this step, on 15 sites a nm².", "collisions_per_site_and_s_at_10_Pa": [8400.0, 7600.0, 7000.0], "log10_chance_per_collision": {"rev-vdW-DF2": [0.0, 0.0, 0.0], "r²SCAN+rVV10": [0.0, 0.0, 0.0], "optB88-vdW": [0.0, 0.0, 0.0], "RPBE": [0.0, 0.0, 0.0], "range": [0.0, 0.0, 0.0], "range_without_RPBE": [0.0, 0.0, 0.0]}}}, "in_rev-vdW-DF2": {"apart": {"Si3H8*": "Si to 3 Ni and 1 Si; H to 1 Ni (×4); Si to 1 Ni; Si to 2 Ni and 1 Si", "H*": "H to 1 Ni and 1 Si", "SiH3SiH2SiH2*": "Si to 3 Ni; H to 1 Ni (×4); Si to 1 Ni; Si to 3 Ni and 1 Si"}, "along_the_path": {"before": {"eV_against_the_top_on_the_structures_mesh": -0.26, "parting_Si1–H3_Å": 1.67, "bonded": "Si to 3 Ni and 1 Si; H to 1 Ni (×4); Si to 1 Ni; Si to 2 Ni and 1 Si"}, "top": {"eV_against_the_top_on_the_structures_mesh": 0.0, "parting_Si1–H3_Å": 2.48, "bonded": "Si to 3 Ni and 1 Si; H to 1 Ni (×4); Si to 1 Ni; Si to 2 Ni and 1 Si"}, "after": {"eV_against_the_top_on_the_structures_mesh": -0.02, "parting_Si1–H3_Å": 2.75, "bonded": "Si to 3 Ni and 1 Si; H to 1 Ni (×3); H to 1 Ni and 1 Si; Si to 1 Ni; Si to 2 Ni and 1 Si"}}, "at_the_top": {"bonds_to_the_slab_Å": {"Si1–Ni(l)": [2.34, 2.35, 2.37], "Si1–Si(s)": [2.6], "H2–Ni(l)": [1.55], "H3–Ni(l)": [1.51], "Si5–Ni(l)": [2.3], "Si8–Ni(l)": [2.36, 2.42], "Si8–Si(s)": [2.77], "H9–Ni(l)": [1.53], "H11–Ni(l)": [1.52]}, "own_bonds_Å": {"Si1–H2": 1.74, "Si1–H4": 1.5, "Si5–H6": 1.5, "Si5–H7": 1.5, "Si5–Si8": 2.36, "Si8–H9": 1.8, "Si8–H10": 1.5, "Si8–H11": 1.82}, "bader_charge_e": 0.18, "bader_charges_e": {"Si1": 1.29, "Si5": 1.47, "Si8": 1.24}, "work_function_eV": {"the_layer_alone": 4.96, "with_it": 5.08}, "wavenumbers_cm-1": "298i 55 105 143 189 208 229 260 272 282 358 388 394 409 416 538 567 594 622 639 691 823 854 898 1006 1681 1735 1769 1789 2076 2086 2093 2111", "structure_Å": "Si1 0.00 0.00 1.85; H2 1.39 1.02 2.11; H3 -0.69 -2.38 1.91; H4 0.06 -0.28 3.31; Si5 -2.75 0.82 2.76; H6 -2.11 0.08 3.90; H7 -3.13 2.17 3.31; Si8 -4.70 -0.38 2.18; H9 -3.85 -1.96 2.15; H10 -5.62 -0.91 3.24; H11 -5.69 1.15 2.12; Si(s) -0.05 0.01 -0.76; Ni(l) -1.78 0.96 0.67; Ni(l) 1.72 1.05 0.59; Ni(l) -0.02 -2.00 0.61; Si(s) -3.84 0.02 -0.42; Ni(l) -5.75 1.03 0.60; Ni(l) -3.95 -2.07 0.62"}}, "notes": ["Si3H8* is bound differently on the clean face (no bond to the slab), so the two faces' values are of unlike states."], "doubts": ["Some of these results are doubtful; see the notes after them."], "notes_on_the_results": {"doubts": ["On PET-MAD 40 of 112 starts of Si3H8* broke up, so it may split as it lands. Its state is only the lowest that stayed whole.", "In rev-vdW-DF2 1 of 5 starts of SiH3SiH2SiH2* didn't stay as they were. The lowest of those became SiH2SiH2* + SiH3*, 0.19 eV above the given state, which may be short-lived."]}, "run_times": ["a search for a fragment's layers with the learned potential PET-MAD (135 atoms): 3,081 s on 16 vCPUs (AMD EPYC).", "anneals by molecular dynamics, and relaxations with a learned potential, and not DFT (126 atoms): 50 s on one shared H100.", "relaxations with a learned potential, and not DFT (126 atoms): 1 s on one shared H100.", "rev-vdW-DF2 relaxation of a slab in our DFT code, 3 runs (126 atoms): 104 to 209 s each on 16 vCPUs (AMD EPYC).", "rev-vdW-DF2 single point on a slab in our DFT code, with a search for lower electronic states, 4 runs (126 to 137 atoms): 41 to 895 s each on 16 vCPUs (AMD EPYC, Intel Xeon).", "a search for a fragment's poses with the learned potential PET-MAD (137 atoms): 1,425 s on 16 vCPUs (AMD EPYC).", "a search for a step's saddles with the learned potential PET-MAD (137 atoms): 2,759 s on 16 vCPUs (Intel Xeon).", "rev-vdW-DF2 search for a saddle and its ends in our DFT code, with the learned potential PET-MAD choosing the steps (137 atoms): 1,746 s on 16 vCPUs (Intel Xeon).", "r²SCAN+rVV10 single point on a slab in our DFT code, with a search for lower electronic states, 2 runs (126 to 137 atoms): 296 to 452 s each on 16 vCPUs (AMD EPYC, Intel Xeon).", "optB88-vdW single point on a slab in our DFT code, with a search for lower electronic states, 2 runs (126 to 137 atoms): 49 to 110 s each on 16 vCPUs (AMD EPYC, Intel Xeon).", "RPBE single point on a slab in our DFT code, with a search for lower electronic states, 2 runs (126 to 137 atoms): 60 to 159 s each on 16 vCPUs (AMD EPYC, Intel Xeon).", "r²SCAN+rVV10 single point on a slab in our DFT code, with a search for lower electronic states, 2 runs (126 to 137 atoms): 346 to 729 s each on 32 vCPUs (AMD EPYC, Intel Xeon).", "rev-vdW-DF2 force constants of an adsorbate by finite differences in our DFT code, 2 runs (137 atoms): 609 to 1,189 s each on 16 vCPUs (AMD EPYC, Intel Xeon)."]}